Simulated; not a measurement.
{"step": "CH3OH* → CH2OH* + H*", "covered_by": "F*, 12 in the cell, or 10.8 a nm²", "face": "Mo(321)", "about": "Part of a network of reactions for the thermal atomic layer deposition of Mo on itself. The slab was cut from the crystal at rev-vdW-DF2's lattice (a = 3.149 Å), and is 8.2 Å thick, with its lowest 45% of atoms held. It has narrow (110) terraces, between close-packed steps. In rev-vdW-DF2's tests of this slab with Cl, CO and an adatom, a finer k-mesh than the energies' moved an energy of adsorption by up to 0.02 eV (0.9%), a wider cell (where the site was the same) by 0.010 eV (0.5%), and more held layers by 0.007 eV (0.4%), where the percentages are of those energies' mean size.", "method": "Plane-wave PAW DFT in our DFT code. rev-vdW-DF2 made the structures and vibrations, from starts that learned potentials proposed, and r²SCAN+rVV10, optB88-vdW and RPBE are single points on those structures. optB88-vdW is close kin to rev-vdW-DF2, so their agreement shows little. RPBE has no dispersion, so it binds large fragments too weakly, to the slab and to each other. A star marks what is adsorbed. Energies are electronic, with no zero-point energy unless they say so. PET-MAD ran with D3 dispersion. The slab is Mo66, with its lowest 30 atoms held, in a cell of 1.11 nm² by 25 Å, with a dipole correction. Its k-mesh is 2×2 shifted for structures and 3×3 for energies, which are extrapolated from a Gaussian smearing of 0.2 eV. Each energy had a search for lower electronic states. rev-vdW-DF2's also tested for a magnet, and the other methods have spin only where it found one. In a bond or a structure the slab's atoms are marked (s) and the layer's (l), and z is from the slab's highest atom under the layer alone. Atoms count as bonded within 1.22 times the sum of their covalent radii plus 0.1 Å, and hollows of different stacking aren't told apart. Wavenumbers are with the slab held still, so by the reduced mass the stretch of a bond to one of its atoms is too low, by up to about half where that atom is much the lighter. The layer is held still too, so the stretch of a heavy atom's bond to one of its light atoms can be several times too low. The layer's copies are spectators, and whatever the equation names is added to them. Every structure has that same count, which stay whole on the slab but are arranged anew, and its energy is taken against the layer alone, as its own search arranged it, which needn't be the lowest way. What is added can squeeze the spectators into the rest of a small cell, which can cost more than on a wide face at this coverage. Only a metal atom that is added, bare or in a complex, may bond to spectators, and not if one of its ligands is their like. Any other bond to one counts as another species, and so as another step. Whether such a layer would form, or last at a process's temperature, isn't tested here. Each reactant and product is at its lowest found, in a cell of its own with the whole layer.", "the_layer_alone_in_rev-vdW-DF2": {"copies_by_their_bonds": {"F to 2 Mo": 6, "F to 3 Mo": 6}}, "search": "The learned potential PET-MAD began 18 scans and 40 guesses with the bonds half made, tried tops in 112 further arrangements of the spectators, and refined the lowest. DFT tried 3 of its lowest paths, and a lower one may exist. Moves between sites, of the spectators too, are taken to be faster than the step.", "known_errors": ["Against 15 barriers of small molecules on Ru, Rh, Ir and NiAl, derived from measurements (three are those of functionals that match molecular beams, one of them RPBE), the mean absolute error was 0.41 eV (46% of the mean size) in rev-vdW-DF2, 0.50 (55%) in r²SCAN+rVV10, 0.35 (39%) in optB88-vdW and 0.16 (18%) in RPBE. On average rev-vdW-DF2 put the 7 from the gas 0.56 eV (77%) too low, the 5 splittings on the surface 0.29 eV (31%) too low and the 3 recombinations 0.28 eV (22%) too high. In rev-vdW-DF2, 29 differences between them of over 0.2 eV (0.87 on average) were 58% off, and 86% had the right sign. So rev-vdW-DF2 missed our pass mark (0.2 eV and 25%, with differences under 50% off and 85% right in sign). RPBE met it. Trends between faces are barely tested. No measured case had a halogen, a precursor or a large ligand, or was on Mo or a silicide.", "That check is of clean faces. Among spectators only two values were checked, water's binding among O on Ru and CO's barrier to burning among O on Rh (with 0.44 of a layer, against the measured 0.5), and the mean absolute error was 0.18 eV (20% of the mean size) in rev-vdW-DF2, 0.33 (37%) in r²SCAN+rVV10, 0.18 (21%) in optB88-vdW and 0.27 (30%) in RPBE. These are too few for a pass.", "A lower arrangement may exist. A fragment that is no step's reactant has seldom had such a start.", "Of 161 random states and tops on covered faces, a search twice as long from another seed found one lower by over 0.1 eV for 29 (18%), by 1.12 eV at most, and only a higher one for 25. It found one for 1 of the 2 that had none.", "In 14 random cases with no spin in the narrower cells, VASP's r²SCAN+rVV10 gave the saddles' heights over their two ends within 0.008 eV of this program's on average (1.0% of their mean size), and 0.04 eV at worst."], "outcome": "The top is a saddle that was converged on DFT's forces, with a negative curvature along its mode. DFT relaxations from its two sides gave the structures before and after it. Those could stop at 0.05 eV/Å, so either may be a shelf and no true minimum.", "top_above_the_reactants_eV": {"covered": {"rev-vdW-DF2": 1.09, "r²SCAN+rVV10": 1.03, "optB88-vdW": 1.2, "RPBE": 1.38, "range": "0.35 eV, 30% of their mean size (0.17 eV without RPBE)"}, "clean": {"rev-vdW-DF2": 0.67, "r²SCAN+rVV10": 0.69, "optB88-vdW": 0.75, "RPBE": 0.83}}, "top_above_the_free_molecule_eV": {"covered": {"rev-vdW-DF2": 0.45, "r²SCAN+rVV10": 0.3, "optB88-vdW": 0.49, "RPBE": 1.52, "range": "1.22 eV, 177% of their mean size (0.19 eV without RPBE)", "signs": "agree"}, "clean": {"rev-vdW-DF2": -0.37, "r²SCAN+rVV10": -0.5, "optB88-vdW": -0.3, "RPBE": 0.38}}, "top_above_the_products_eV": {"covered": {"rev-vdW-DF2": 0.52, "r²SCAN+rVV10": 0.44, "optB88-vdW": 0.5, "RPBE": 0.6, "range": "0.16 eV, 31% of their mean size (0.08 eV without RPBE)"}, "clean": {"rev-vdW-DF2": 1.27, "r²SCAN+rVV10": 1.43, "optB88-vdW": 1.32, "RPBE": 1.37}}, "reaction_energy_eV": {"covered": {"rev-vdW-DF2": 0.57, "r²SCAN+rVV10": 0.59, "optB88-vdW": 0.7, "RPBE": 0.78, "range": "0.21 eV, 32% of their mean size (0.13 eV without RPBE)", "signs": "agree"}, "clean": {"rev-vdW-DF2": -0.6, "r²SCAN+rVV10": -0.74, "optB88-vdW": -0.57, "RPBE": -0.54}}, "rise_of_the_top_from_the_clean_face_eV": {"rev-vdW-DF2": 0.82, "r²SCAN+rVV10": 0.81, "optB88-vdW": 0.79, "RPBE": 1.14, "range": "0.35 eV, 39% of their mean size (0.03 eV without RPBE)", "signs": "agree"}, "rates": {"about": "By transition-state theory, at kT/h over the highest in free energy of the top and the two sides, with no tunnelling, diffusion or count of equivalent paths. Where two fragments meet, a constant is per site, and is to be multiplied by both coverages. The adsorbate's atoms vibrate harmonically on a rigid slab, with imaginary modes and those under 50 cm⁻¹ raised to that, which understates the entropy of what is loosely bound. They leave out the layer's own vibrations and the entropy of its arrangements.", "°C": [200, 300, 400], "forward": {"rev-vdW-DF2_zero_point_change_to_the_top_eV": -0.19, "rev-vdW-DF2_prefactor_over_the_top_at_300_°C_per_s": "3.4e+12", "log10_rate_constant_per_s": {"rev-vdW-DF2": [2.8, 4.6, 5.8], "r²SCAN+rVV10": [3.4, 5.1, 6.3], "optB88-vdW": [1.7, 3.6, 5.0], "RPBE": [-0.2, 2.0, 3.7], "range": [3.6, 3.1, 2.6], "range_without_RPBE": [1.7, 1.5, 1.3]}}, "backward": {"rev-vdW-DF2_zero_point_change_to_the_top_eV": -0.03, "rev-vdW-DF2_prefactor_over_the_top_at_300_°C_per_s": "7.8e+12", "log10_rate_constant_per_s": {"rev-vdW-DF2": [7.7, 8.6, 9.3], "r²SCAN+rVV10": [8.5, 9.3, 9.9], "optB88-vdW": [7.9, 8.8, 9.5], "RPBE": [6.8, 7.9, 8.7], "range": [1.7, 1.4, 1.2], "range_without_RPBE": [0.8, 0.7, 0.6]}}, "from_the_gas": {"about": "Of an ideal gas that is trapped at every collision, and then either leaves or takes this step, on 15 sites a nm². It assumes a free way to where the path begins, which may be a ready hole in the layer, so the real chance may be orders of magnitude lower.", "collisions_per_site_and_s_at_10_Pa": [14000.0, 13000.0, 12000.0], "log10_chance_per_collision_if_the_way_in_is_free": {"rev-vdW-DF2": [-8.5, -7.7, -7.2], "r²SCAN+rVV10": [-6.9, -6.4, -6.0], "optB88-vdW": [-8.9, -8.0, -7.4], "RPBE": [-19.9, -17.1, -15.2], "range": [13.0, 10.7, 9.2], "range_without_RPBE": [2.0, 1.6, 1.4]}}}, "in_rev-vdW-DF2": {"apart": {"CH3OH*": "O to 2 Mo", "CH2OH*": "C to 2 Mo; O to 1 Mo", "H*": "H to 3 Mo"}, "along_the_path": {"before": {"eV_against_the_top_on_the_structures_mesh": -1.13, "parting_C1–H4_Å": 1.1, "bonded": "O to 2 Mo"}, "top": {"eV_against_the_top_on_the_structures_mesh": 0.0, "parting_C1–H4_Å": 1.5, "bonded": "C to 1 Mo; H to 2 Mo; O to 1 Mo"}, "after": {"eV_against_the_top_on_the_structures_mesh": -0.61, "parting_C1–H4_Å": 2.32, "bonded": "C to 1 Mo; H to 3 Mo; O to 2 Mo"}}, "at_the_top": {"bonds_to_the_slab_Å": {"C1–Mo(s)": [2.42], "H4–Mo(s)": [1.85, 2.17], "O5–Mo(s)": [2.32]}, "own_bonds_Å": {"C1–H2": 1.1, "C1–H3": 1.1, "C1–O5": 1.45, "O5–H6": 0.98}, "bader_charge_e": -0.24, "bader_charges_e": {"C1": 0.23, "H2": 0.07, "H3": 0.08, "H4": -0.13, "O5": -1.1, "H6": 0.6}, "work_function_eV": {"the_layer_alone": 5.55, "with_it": 5.16}, "wavenumbers_cm-1": "1029i 139 188 234 267 386 471 725 752 930 1085 1146 1223 1405 1597 2947 3011 3522", "to_the_nearest_spectators_Å": ["H6–F(l) 2.51", "H3–F(l) 2.60", "O5–F(l) 2.67"], "structure_Å": "C1 0.00 0.00 1.42; H2 -0.14 0.96 1.95; H3 -0.56 -0.79 1.95; H4 -0.58 -0.60 0.18; O5 1.40 -0.34 1.35; H6 1.70 -1.02 1.99; Mo(s) -0.25 0.93 -0.80; Mo(s) -1.24 -1.53 -1.67; Mo(s) 1.81 -0.82 -0.88; F(l) 3.91 -1.98 1.28; F(l) -1.93 -2.96 1.53; F(l) 1.76 -2.70 0.15"}}, "notes": ["In RPBE the reactant lies above the free molecule at this structure, so barriers and rates from that state mean little there."], "run_times": ["a search for a fragment's layers with the learned potential PET-MAD (92 atoms): 2,393 s on 16 vCPUs (AMD EPYC).", "anneals by molecular dynamics, and relaxations with a learned potential, and not DFT (78 atoms): 131 s on one shared H100.", "relaxations with a learned potential, and not DFT (78 atoms): 2 s on one shared H100.", "rev-vdW-DF2 relaxation of a slab in our DFT code, 4 runs (78 atoms): 88 to 220 s each on 16 vCPUs (AMD EPYC).", "rev-vdW-DF2 single point on a slab in our DFT code, with a search for lower electronic states, 3 runs (78 to 84 atoms): 23 to 538 s each on 16 vCPUs (AMD EPYC).", "a search for a fragment's poses with the learned potential PET-MAD (72 atoms): 202 s on 16 vCPUs (Intel Xeon).", "a search for a step's saddles with the learned potential PET-MAD, 2 runs (72 to 84 atoms): 658 to 1,724 s each on 16 vCPUs (AMD EPYC).", "a search for a fragment's poses among spectators with the learned potential PET-MAD (84 atoms): 453 s on 16 vCPUs (AMD EPYC).", "rev-vdW-DF2 search for a saddle and its ends in our DFT code, with the learned potential PET-MAD choosing the steps (84 atoms): 3,137 s on 16 vCPUs (Intel Xeon).", "r²SCAN+rVV10 single point on a slab in our DFT code, with a search for lower electronic states, 2 runs (78 to 84 atoms): 198 to 232 s each on 16 vCPUs (AMD EPYC).", "optB88-vdW single point on a slab in our DFT code, with a search for lower electronic states, 2 runs (78 to 84 atoms): 58 to 85 s each on 16 vCPUs (AMD EPYC).", "RPBE single point on a slab in our DFT code, with a search for lower electronic states, 2 runs (78 to 84 atoms): 56 to 59 s each on 16 vCPUs (AMD EPYC).", "rev-vdW-DF2 force constants of an adsorbate by finite differences in our DFT code (84 atoms): 878 s on 16 vCPUs (Intel Xeon)."]}